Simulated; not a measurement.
{"formula": "Fe2GaSi", "space_group": "Pm-3m", "property": "orbital make-up of the electronic states", "method": {"name": "r²SCAN, with Löwdin's projections of the states", "program": "our DFT code", "known_error": "In our tests on 61 crystals, our DFT code and VASP agreed within 0.05 eV on a centre and 1 point on a share nine times in ten, but another choice of orbitals often changes a share by 10 to 60% of itself, and typically moves a centre by 0.1 eV, or by 0.3 for an early metal's d and 0.7 for a metal's p."}, "notes": ["Our DFT code projects the states on free atoms' orbitals, made orthogonal by Löwdin's method, and our own script averages over energy, so counts and shares are approximate.", "A shell's centre is the mean energy of the middle 80% of its filled states, over all its element's atoms, and its marks are the means around their 10% and 90% points. Its count includes its share of the bonds, so a formally empty shell has one too.", "Energies are from the Fermi level, and states are counted down to −12 eV, or −17 for Ga 4s, Ga 4p and Si 3p. A shell may have gaps between its marks, so its centre is a mean and needn't be a level. Weight in a distant band can pull a mark far out, and the centre too.", "Densities of states are of both spins, and are converged to about 5%, except beside narrow peaks and in dips. Those at the Fermi level are averaged over about 0.1 eV, so beside a steep edge they take in its tail.", "The rest of the states lies in shells that aren't named, such as most elements' outer s, or in no orbital, as between the atoms. Most metals' empty p shells aren't projected on, so their neighbours' counts and shares take in part of that weight.", "The remaining notes are on the crystal's structure and ground state.", "r²SCAN puts the magnetic metals Cr, Fe and Co too low in energy beside many of their compounds, so one that has been made can seem unstable, most of all where that element is among its competing phases."], "caution": "The crystal's structure or ground state is in some doubt; see the notes after the results.", "values": {"filled_shells": {"Fe 3d": {"electrons_per_atom": 7.2, "centre_eV": -1.57, "lower_mark_eV": -4.4, "upper_mark_eV": -0.4}, "Ga 4s": {"electrons_per_atom": 1.0, "centre_eV": -7.97, "lower_mark_eV": -11.1, "upper_mark_eV": -4.7}, "Ga 4p": {"electrons_per_atom": 2.3, "centre_eV": -4.75, "lower_mark_eV": -9.9, "upper_mark_eV": -1.4}, "Si 3p": {"electrons_per_atom": 2.8, "centre_eV": -5.03, "lower_mark_eV": -9.1, "upper_mark_eV": -1.9}}, "states_at_the_fermi_level_per_eV_per_atom": 0.69, "mean_states_per_eV_per_atom_in_ranges_from_the_fermi_level": {"−1.5 to 0 eV": 1.47, "−0.3 to 0 eV": 1.01, "0 to 0.3 eV": 0.41, "0 to 1.5 eV": 0.47}, "shares_at_the_fermi_level_percent": {"Fe 3d": 89, "Ga 4p": 3, "Si 3p": 3, "the rest": 4}, "states_at_the_fermi_level_per_eV_per_atom_of_its_element": {"Fe 3d": 1.24, "Ga 4s": 0.003, "Ga 4p": 0.095, "Si 3p": 0.075}}, "structure": {"cell": {"a": 5.581}, "sites": [["Fe", "8g", 0.258, 0.258, 0.258], ["Ga", "1a", 0, 0, 0], ["Ga", "3d", 0.5, 0, 0], ["Si", "1b", 0.5, 0.5, 0.5], ["Si", "3c", 0, 0.5, 0.5]], "relaxed_in": "r²SCAN", "starting_structure": "a calculated one from the Open Quantum Materials Database"}, "ground_state": {"method": "r²SCAN", "program": "our DFT code", "energy_above_hull_meV_per_atom": 150, "magnetic_order": "ferromagnetic", "kind_of_order_is_decided_in_this_method": false}, "notes_on_the_results": {"notes": ["Within 1.5 eV of the Fermi level the density of states, per eV and atom and averaged over about 0.1 eV, is highest (1.85) at −0.85 eV. It stays above half of that from −1.78 to −0.12 eV, which reaches beyond those 1.5 eV. Within 1.5 eV of the Fermi level it is lowest (0.13) at +0.75 eV.", "The remaining notes are on the crystal's structure and ground state.", "The magnetic order is undecided, since the lowest states are too close to rank with confidence. DFT often gives a metal weak moments that the real one lacks, so this one's may not be real."]}, "run_times": {"this_property": ["Our DFT code, r²SCAN single point with density of states (16 atoms, 7×7×7 k-mesh, 12×12×12 k-mesh for the density of states, spin-polarised): 34 s on 16 vCPUs (AMD EPYC)."]}}